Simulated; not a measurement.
{"formula": "MgBeSi2As4", "space_group": "I-4", "property": "electronic permittivity and Born charges", "method": {"name": "HSE06 perturbation theory, with the ions held, on the structure from r²SCAN", "program": "dft", "known_error": "In our tests of HSE06 on 19 crystals without moments, the electronic permittivity was typically 2% from the measured one, and at worst 35% too low."}, "notes": ["Those differ slightly, which adds to the error of any difference between the runs, and can by itself fail a check.", "The indices and the reflectance, at normal incidence, hold well below the gap and above the vibrations, and the polarisability is by Clausius and Mossotti's relation. A single permittivity is a mean over directions, and the single index and the reflectance follow from the mean electronic permittivity. The principal indices are listed lowest first, and the birefringence is their spread.", "Tensors have x along a and y in the plane of a and b, and a Born tensor is that of the atom at its site's listed position, with a row for each direction of the field. An element's sites are numbered in the structure's order.", "The structure's stability wasn't tested in HSE06.", "The remaining notes are on the crystal's structure and ground state.", "The gap in r²SCAN is typically 20 to 30% too narrow, by our tests."], "caution": "Some of these results are doubtful; see the notes after them.", "values": {"electronic_permittivity": 9.05, "refractive_index": 3.01, "principal_refractive_indices": [2.989, 2.989, 3.046], "birefringence": 0.057, "reflectance_below_the_gap": 0.251, "electronic_polarisability_Å3_per_formula_unit": 29.4, "electronic_permittivity_tensor": [[8.93, 0, 0], [0, 8.93, 0], [0, 0, 9.28]], "born_charges_e": [{"site": "Mg", "mean": 1.75, "tensor": [[1.75, -0.21, 0], [0.21, 1.75, 0], [0, 0, 1.74]]}, {"site": "Be", "mean": 1.44, "tensor": [[1.66, 0.19, 0], [-0.19, 1.66, 0], [0, 0, 0.98]]}, {"site": "Si1", "mean": 1.8, "tensor": [[1.52, 0.36, 0], [-0.36, 1.52, 0], [0, 0, 2.35]]}, {"site": "Si2", "mean": 1.96, "tensor": [[2.07, -0.37, 0], [0.37, 2.07, 0], [0, 0, 1.74]]}, {"site": "As", "mean": -1.74, "tensor": [[-1.82, 0.21, -0.08], [0.2, -1.68, 0.02], [-0.22, -0.08, -1.7]]}]}, "structure": {"cell": {"a": 5.576, "c": 10.884}, "sites": [["Mg", "2a", 0, 0, 0], ["Be", "2c", 0, 0.5, 0.25], ["Si", "2b", 0, 0, 0.5], ["Si", "2d", 0, 0.5, 0.75], ["As", "8g", 0.2299, 0.2408, 0.3665]], "relaxed_in": "r²SCAN", "starting_structure": "a calculated one from the Open Quantum Materials Database"}, "ground_state": {"method": "r²SCAN", "program": "dft", "energy_above_hull_meV_per_atom": 47, "magnetic_order": "none"}, "notes_on_the_results": {"notes": ["The field's k-mesh was a little too coarse. So HSE06's response is corrected by two thirds of the change that r²SCAN shows from that mesh to a converged one, since HSE06's electronic permittivity changed by about that share in our tests. Uncorrected, the mean electronic permittivity is 8.75.", "Where the gap without exact exchange is narrow or closed, as it is here, HSE06's electronic permittivity can be far off."]}, "run_times": {"this_property": ["HSE06 single point (8 atoms, 4×4×4 k-mesh): 19 s on 16 vCPUs (AMD EPYC).", "HSE06 DFPT permittivity and Born charges with their ground state (8 atoms, 4×4×4 k-mesh): 8.2 min on 16 vCPUs (AMD EPYC).", "r²SCAN DFPT permittivity and Born charges with their ground state (8 atoms, 4×4×4 k-mesh): 2.6 min on 4 vCPUs (AMD EPYC).", "r²SCAN DFPT permittivity and Born charges with their ground state (8 atoms, 128 k-points, further k-points of its own for the field's response): 26 s on 16 vCPUs (AMD EPYC).", "Together these used 2.6 vCPU-hours."]}}